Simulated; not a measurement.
{"formula": "In2BP3O12", "space_group": "P6_3/m", "property": "relaxed structure and ground state", "method": {"name": "r²SCAN", "program": "ABINIT 10.8.3", "in_general": "The crystal is relaxed with density functional theory in ABINIT, a plane-wave PAW code, using r²SCAN, a meta-GGA functional, with spin. DFT starts from a learned potential's guess (PET-MAD or PET-OMat) where that lies near the starting structure, and from the starting structure too where the guess goes far. A few collinear magnetic orders are tried wherever a moment survives, and the relaxation keeps the starting symmetry unless such an order lowers it. All this is at 0 K, for perfectly ordered crystals, without zero-point energy, spin–orbit coupling, a Hubbard U or long-range dispersion forces. ABINIT's PAW files are the JTH set, which was made with PBE.", "caveats": ["With this program's PAW files, the formation energies of some oxides, nitrides and fluorides lay 0.04 to 0.07 eV per atom from another program's in tests."]}, "structure": {"cell": {"a": 8.213, "c": 7.798}, "sites": [["In", "4f", "1/3", "2/3", 0.0448], ["B", "2a", 0, 0, 0.25], ["P", "6h", 0.3503, 0.0417, 0.25], ["O", "6h", 0.0605, 0.1875, 0.25], ["O", "6h", 0.125, 0.5129, 0.25], ["O", "12i", 0.1541, 0.7344, 0.5864]], "relaxed_in": "r²SCAN", "starting_structure": "a measured one from the Crystallography Open Database", "before_relaxation": {"space_group": "P6_3/m", "cell": {"a": 8.17, "c": 7.737}, "sites": [["In", "4f", "1/3", "2/3", 0.0442], ["B", "2a", 0, 0, 0.25], ["P", "6h", 0.3506, 0.0417, 0.25], ["O", "6h", 0.0611, 0.188, 0.25], ["O", "6h", 0.1251, 0.5137, 0.25], ["O", "12i", 0.1539, 0.7338, 0.5866]]}}, "values": {"volume_Å3_per_atom": 12.65, "density_g_per_cm3": 3.83, "formation_energy_eV_per_atom": -2.289, "band_gap_eV": 4.86, "least_direct_gap_eV": 4.86, "magnetic_order": "none"}, "measured": ["Measured at an unlisted temperature: a = 8.170 Å and c = 7.737 Å (Zhang et al., Journal of Solid State Chemistry, 2010; COD 1563587). The relaxed volume is 1.9% larger. In the measured cell, the relaxed fractional coordinates put every atom within 0.01 Å of its measured place."], "notes_on_the_results": {"notes": ["Relaxed In₂BP₃O₁₂: space group P6_3/m, 36 atoms in the primitive cell, 12.65 Å³ per atom, 3.83 g/cm³", "Neighbours: In has 6 O (3 at 2.08 and 3 at 2.22 Å) [InO₆ octahedron, angles 74 to 98°]. B has 3 O at 1.36 Å. P has 4 O (2 at 1.51, 1 at 1.55 and 1 at 1.59 Å). O1 has 1 B at 1.36 Å and 1 P at 1.59 Å (B–O–P 134°). O2 has 1 P at 1.55 Å and 2 In at 2.22 Å. O3 has 1 P at 1.51 Å and 1 In at 2.08 Å (P–O–In 142°). The shortest In–In distance is 3.20 Å.", "Formation energy: −2.289 eV per atom, from fcc In (space group Fm-3m), α-rhombohedral B (space group R-3m), black P (space group Cmce; measured enthalpies usually start from red P or else from white P, which lies higher) and O₂ molecules.", "Magnetism: no moments survive from a start with parallel spins.", "Band gap (r²SCAN): 4.86 eV, direct, at Γ."]}, "run_times": {"this_calculation": ["The learned potential PET-MAD, first guess at the structure, which DFT may not use (36 atoms): 11 s on 4 vCPUs (AMD EPYC).", "ABINIT, r²SCAN single point, 2 runs (36 atoms): 9.7 min (4×4×4 k-mesh) and 14 min (3×3×3 k-mesh, spin-polarised, light settings) on 16 vCPUs (AMD EPYC).", "The learned potential PET-OMat, finite-difference Hessian to precondition DFT's relaxation (36 atoms): 14 s on 4 vCPUs (AMD EPYC).", "ABINIT, r²SCAN relaxation (36 atoms, 3×3×3 k-mesh, 3 steps): 22 min on 16 vCPUs (AMD EPYC).", "ABINIT, r²SCAN single point with band energies (36 atoms, 3×3×3 k-mesh, bands at 51 k-points): 13 min on 16 vCPUs (AMD EPYC).", "Together these used 16 vCPU-hours."]}}